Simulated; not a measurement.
{"formula": "Li5AlSi2O8", "space_group": "C2", "property": "orbital make-up of the electronic states", "method": {"name": "r²SCAN, with Löwdin's projections of the states", "program": "our DFT code", "known_error": "In our tests on 61 crystals, our DFT code and VASP agreed within 0.05 eV on a centre and 1 point on a share nine times in ten, but another choice of orbitals often changes a share by 10 to 60% of itself, and typically moves a centre by 0.1 eV, or by 0.3 for an early metal's d and 0.7 for a metal's p."}, "notes": ["Our DFT code projects the states on free atoms' orbitals, made orthogonal by Löwdin's method, and our own script averages over energy, so counts and shares are approximate.", "A shell's centre is the mean energy of the middle 80% of its filled states, over all its element's atoms, and its marks are the means around their 10% and 90% points. Its count includes its share of the bonds, so a formally empty shell has one too.", "What a shell has below the lowest energy that is counted, as in the 2s bands of N, O and F, is left out, so its count can be short.", "Energies are from the valence-band top, and states are counted down to −12 eV. A shell may have gaps between its marks, so its centre is a mean and needn't be a level. Weight in a distant band can pull a mark far out, and the centre too.", "The shares of the highest filled and the lowest empty state are means over any states that are degenerate with them. Those within 0.3 eV can differ, since a flatter band nearby can outweigh that state.", "The remaining notes are on the crystal's structure and ground state.", "The gap in r²SCAN is typically 20 to 30% too narrow, by our tests."], "caution": "Some of these results are doubtful; see the notes after them.", "structure": {"cell": {"a": 7.199, "b": 7.23, "c": 6.228, "beta": 90.14}, "sites": [["Li", "2a", 0, 0, 0], ["Li", "2a", 0, 0.3551, 0], ["Li", "2b", 0, 0.3668, 0.5], ["Li", "4c", 0.1917, 0.6501, 0.761], ["Al", "2b", 0, 0.9964, 0.5], ["Si", "4c", 0.1757, 0.6673, 0.2468], ["O", "4c", 0.0273, 0.5021, 0.2517], ["O", "4c", 0.0492, 0.8607, 0.2744], ["O", "4c", 0.1862, 0.153, 0.5376], ["O", "4c", 0.2003, 0.1762, 0.9657]], "relaxed_in": "r²SCAN", "starting_structure": "a calculated one from the Materials Project"}, "values": {"filled_shells": {"Al 3p": {"electrons_per_atom": 0.7, "centre_eV": -4.29, "lower_mark_eV": -6.2, "upper_mark_eV": -2.3}, "Si 3p": {"electrons_per_atom": 0.9, "centre_eV": -3.8, "lower_mark_eV": -5.5, "upper_mark_eV": -1.6}, "O 2p": {"electrons_per_atom": 5.3, "centre_eV": -2.31, "lower_mark_eV": -5.2, "upper_mark_eV": -0.4}}, "shares_within_0.3_eV_of_the_valence_band_top_percent": {"O 2p": 97, "the rest": 2}, "shares_within_0.3_eV_of_the_conduction_band_bottom_percent": {"O 2p": 4, "Al 3p": 1, "Si 3p": 1, "the rest": 95}, "shares_of_the_highest_filled_state_percent": {"O 2p": 98, "the rest": 1}, "shares_of_the_lowest_empty_state_percent": {"O 2p": 2, "Al 3p": 1, "the rest": 98}}, "ground_state": {"method": "r²SCAN", "program": "our DFT code", "energy_above_hull_meV_per_atom": 17, "magnetic_order": "none"}, "notes_on_the_results": {"notes": ["The rest of the states lies in shells that aren't named, such as most elements' outer s, or in no orbital, as between the atoms. At the conduction-band bottom it is so large that the named shells are a poor description. Most metals' empty p shells aren't projected on, so their neighbours' counts and shares take in part of that weight."]}, "run_times": {"this_property": ["Our DFT code, r²SCAN single point with density of states (16 atoms, 100 k-points, 1,089-point k-mesh for the density of states): 26 s on 16 vCPUs (Intel Xeon)."]}}